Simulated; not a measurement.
{"formula": "KCoSnO4", "space_group": "P2/m", "property": "refractive index and optical absorption", "method": {"name": "r²SCAN+U by independent particles, moved to HSE06's gap, without excitons, local fields, phonons or spin–orbit coupling", "program": "dft"}, "notes": ["The onsets share the error of HSE06's gap. In our tests on eight compounds of Cr, Fe, Co or Ni without moments, HSE06's gap was always wider than the measured one, by 0.5 to 2.3 eV, about as much as it lay above plain r²SCAN's.", "Coordinates of k are in the reciprocal axes of the conventional cell.", "The remaining notes are on the crystal's structure and ground state.", "In a compound of low-spin Fe, Co or Ni without moments, the gap in r²SCAN+U can be too wide as well as too narrow."], "caution": "Some of these results are doubtful; see the notes after them.", "values": {"refractive_index_at_long_wavelengths": 1.89, "electronic_permittivity": 3.56, "refractive_index_at_589_nm": 1.94, "refractive_index_at_589_nm_by_polarisation": {"perpendicular to the ab plane": 1.8, "along a": 1.97, "along b": 2.03}, "birefringence_at_long_wavelengths": 0.205, "birefringence_at_589_nm": 0.236, "abbe_number": 25, "onset_of_direct_absorption_at_1_per_μm_eV": 4.59, "onset_above_band_gap_eV": 0.36, "onset_of_direct_absorption_at_10_per_μm_eV": 4.72, "direct_absorption_at_589_nm_per_μm": 0, "efficiency_of_an_ideal_solar_cell_0.5_μm_thick_by_direct_absorption_percent": 0.0}, "structure": {"cell": {"a": 5.149, "b": 3.053, "c": 6.282, "beta": 90.98}, "sites": [["K", "1a", 0, 0, 0], ["Co", "1c", 0, 0, 0.5], ["Sn", "1h", 0.5, 0.5, 0.5], ["O", "2m", 0.3206, 0, 0.6652], ["O", "2n", 0.145, 0.5, 0.3416]], "relaxed_in": "r²SCAN+U (U = 2.3 eV on Co)", "starting_structure": "a calculated one, made by putting other elements into a structure from the Materials Project or the Crystallography Open Database and relaxing it with the learned potential PET-OMat"}, "ground_state": {"method": "r²SCAN+U", "program": "dft", "energy_above_hull_meV_per_atom": 34, "magnetic_order": "none"}, "notes_on_the_results": {"notes": ["The shift to HSE06's gap, of 1.34 eV, is probably set by d or f levels. It would then be false for the other transitions, and this spectrum far from the real one.", "Every transition is moved up by 1.34 eV, which makes the least direct gap 4.41 eV, as in HSE06. The band gap in HSE06 is 4.23 eV, and without phonons nothing is absorbed between the two.", "The transition across r²SCAN+U's least direct gap, at the zone-boundary point k = (0.5, 0, −0.5), is forbidden or nearly so: its Kane energy 2|p|²/m is under 0.01 eV. The first transition at that point whose mean Kane energy is 1 eV or more lies 0.48 eV higher.", "Some polarisation reaches 1 per μm at 4.54 eV, and at 4.72 eV all of them do, a spread of 0.18 eV. The first polarisation lies along b and the last at 28° from c, 90° apart.", "Up to 11 eV, the mean ε₂, smoothed by 0.1 eV, has peaks of 4.1 at 5.4 eV and 4.8 at 7.3 eV.", "If this gap lies between the filled and the empty d levels of Co, HSE06 may overstate it, since in pyrite it sets such levels over 1 eV farther apart than GW does (Zhang and Jiang, 2021, Front. Chem. 9, 747972). The onsets would then be too high, and the index too low."], "on_the_method": {"known_error": "In our test on pyrite, in which so large a shift was set by d levels, this method put the edge of absorption over 1 eV too high."}}, "run_times": {"this_property": ["HSE06 single point with band energies (7 atoms, 96 k-points, bands at 7 k-points): 12 s on 16 vCPUs (Intel Xeon).", "r²SCAN+U single point with independent-particle optics (7 atoms, 378 k-points, 59 bands, k·p interpolation between the k-points): 36 s on 4 vCPUs (AMD EPYC).", "r²SCAN+U single point with independent-particle optics (7 atoms, 378 k-points, 1 k-point for the optics, 17 empty bands): 20 s on 4 vCPUs (AMD EPYC).", "Together these used 6.9 vCPU-minutes."]}}